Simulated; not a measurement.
{"formula": "Y2In", "space_group": "P6_3/mmc", "property": "surface energy and work function", "of": {"face": "(0 0 0 1)", "termination": "Y, with Y2In2 at 1.61 Å beneath it as cut"}, "method": {"name": "r²SCAN on a slab", "program": "dft", "known_error": "In our r²SCAN tests on four faces of Fe and Ni, work functions were 0.25 to 1.0 eV too low, and Fe's mean surface energy matched measurement; other magnets' are untested."}, "notes": ["The slab was started in the crystal's magnetic order, and no other was tried at the face.", "The surface stress is rough: in our test on one face of a metal, it went from 0.8 to 1.9 N/m with the mesh and the thickness.", "The moments are sizes, for each element's outermost atoms, however deep those lie. Each is within a sphere whose radius is about 0.4 of its atom's shortest bond, so a change in that bond at the face changes the value by that alone.", "The cut parts a slightly buckled plane of atoms, and a face that ends in the whole plane can have very different values.", "The cut breaks 19.8 Y–In (3.38 to 3.63 Å) and 15.8 Y–Y (3.53 to 3.58 Å) bonds per nm², for the two new faces together.", "The slab is bare and stoichiometric. A learned potential (PET-OMat) chose its cut and starting positions, from which r²SCAN relaxed it. A reconstruction may have been missed, and no other thickness was tried.", "The remaining notes are on the crystal's structure and ground state.", "r²SCAN can give a metal moments that are too large, or that the real one lacks, and can choose the wrong order."], "caution": "The crystal's structure or ground state is in some doubt; see the notes after the results.", "values": {"surface_energy_J_per_m2": 1.18, "work_function_eV": 2.81, "tensile_surface_stress_averaged_over_directions_N_per_m": 0.9, "outer_atoms_move_out_from_slab_middle_A": {"Y": -0.05}, "moment_within_spheres_of_topmost_atoms_μB": {"Y": 0.44}, "their_moment_within_spheres_in_the_crystal_μB": {"Y": 0.34}}, "structure": {"cell": {"a": 5.399, "c": 6.756}, "sites": [["Y", "2a", 0, 0, 0], ["Y", "2c", "1/3", "2/3", 0.25], ["In", "2d", "1/3", "2/3", 0.75]], "relaxed_in": "r²SCAN", "starting_structure": "a measured one from the Crystallography Open Database", "slab": {"atoms": 48, "thickness_A": 13.5, "surface_cell": {"a": 5.42, "b": 18.64, "gamma": 90.0}}}, "ground_state": {"method": "r²SCAN", "program": "dft", "energy_above_hull_meV_per_atom": 0, "magnetic_order": "antiferromagnetic", "kind_of_order_is_decided_in_this_method": false}, "notes_on_the_results": {"notes": ["The remaining notes are on the crystal's structure and ground state.", "The magnetic order is undecided, since the lowest states are too close to rank with confidence.", "In its magnetic order, a distortion strains the crystal by up to 0.3% and shifts atoms by up to 0.09 Å, which is averaged out in the structure that is given."]}, "run_times": {"this_property": ["The learned potential PET-OMat, first guess at the structure, which DFT may not use (24 atoms): 12 s on 4 vCPUs (Intel Xeon).", "The learned potential PET-OMat, screening and relaxations of candidate slabs, 4 runs: from 43 s (at most 96 atoms, 1 face) to 3.0 min (at most 96 atoms, 8 faces) on 16 vCPUs (AMD EPYC), summing to 7.3 min.", "r²SCAN relaxation in a fixed cell, 3 runs (spin-polarised, cell with vacuum): from 95 s (24 atoms, 42 k-points, 5 steps) to 4.2 min (48 atoms, 12 k-points, 6 steps) on 16 vCPUs (AMD EPYC), summing to 8.3 min.", "r²SCAN single point, 6 runs (spin-polarised): from 65 s (24 atoms, 288 k-points) to 3.1 min (48 atoms, 30 k-points, cell with vacuum) on 16 vCPUs (AMD EPYC), summing to 13 min.", "Together these used 7.6 vCPU-hours.", "These runs were for 3 cuts of its faces together."]}}